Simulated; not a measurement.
{"formula": "V5Se2S6", "space_group": "C2/m", "property": "magnetic ground state among collinear orders", "method": {"name": "r²SCAN", "program": "dft", "known_error": "On insulators without a U in our tests, it told rightly whether a magnet has a net moment or is an antiferromagnet in 124 of 135, missed measured ordered moments by 0.4 μB on average, and gave an order to 9 of 22 that really have none. Its competing phases and elements may have used any of our builds. Put on one zero, their energies agreed within 0.13 meV per atom in nine of ten, but about one magnetic run in fifty ended in another state."}, "notes": ["The moments are spins alone, and a site's is that within a sphere whose radius is about 0.4 of its atom's shortest bond.", "A label such as V1 counts that element's sites, in the structure's order."], "caution": "Some of these results are doubtful; see the notes after them.", "structure": {"cell": {"a": 11.406, "b": 7.019, "c": 8.175, "beta": 133.5}, "sites": [["V", "2a", 0, 0, 0], ["V", "4h", 0, 0.2106, 0.5], ["V", "4i", 0.2427, 0, 0.955], ["Se", "4i", 0.3055, 0, 0.3294], ["S", "4i", 0.2112, 0, 0.6461], ["S", "8j", 0.0513, 0.2419, 0.8401]], "relaxed_in": "r²SCAN", "starting_structure": "a calculated one, made by putting other elements into a structure from the Materials Project or the Crystallography Open Database and relaxing it with the learned potential PET-OMat"}, "values": {"magnetic_order": "ferromagnetic", "kind_of_order_is_decided_in_this_method": true, "net_moment_μB_per_formula_unit": 9.0, "magnetisation_T": 0.44, "site_moments_μB": {"V1": 1.8, "V2": 1.53, "V3": 1.6, "Se": -0.11, "S1": -0.1, "S2": -0.09}, "list_of_orders": [{"order": "parallel spins", "energy_meV_per_magnetic_atom": 0}, {"order": "spins opposed in none of the V2–V2 pairs at 2.96 Å, none of the V1–V3 pairs at 3.03 Å and half of the V3–V3 pairs at 3.57 Å", "energy_meV_per_magnetic_atom": 16.9}, {"order": "spins opposed in none of the V2–V2 pairs at 2.96 Å, half of the V1–V3 pairs at 3.03 Å and none of the V3–V3 pairs at 3.57 Å", "energy_meV_per_magnetic_atom": 19.8}, {"order": "spins opposed in all of the V2–V2 pairs at 2.96 Å, none of the V1–V3 pairs at 3.03 Å and half of the V3–V3 pairs at 3.57 Å", "energy_meV_per_magnetic_atom": 94}]}, "ground_state": {"method": "r²SCAN", "program": "dft", "energy_above_hull_meV_per_atom": 5}, "notes_on_the_results": {"notes": ["By their coarse meshes of k-points, the list's energies can be several meV off.", "This is the lowest state found from 22 collinear starts. The list's distances and energies, per V, are from rougher runs with fewer k-points, on the structure relaxed from parallel spins. With the two compared states relaxed and with the full k-points, the best other state lies 5.9 meV per V higher. The list leaves out further states, from +32 up.", "The best other state, which lay at +16.9 meV per V in the rougher runs, has relaxed into a structure that differs from the ground state's by a strain of up to 1.5% and shifts of up to 0.08 Å. A start with parallel spins that is relaxed from there reaches no clearly lower form.", "Calculated moments can open a gap as narrow as this crystal's in one that is really a metal, as r²SCAN's do in TaSe₂, though a real gap may also be wider."]}}